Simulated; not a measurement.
{"fragment": "AlH(CH3)", "formula": "AlCH4", "covered_by": "Cl*, 8 in the cell, or 7.8 a nm²", "face": "IrAl(110)", "about": "Part of a network of reactions for the thermal atomic layer deposition of IrAl on itself. The slab was cut from the crystal at rev-vdW-DF2's lattice (a = 3.006 Å), and is 6.5 Å thick, with its lowest 50% of atoms held and Al and Ir outermost. In rev-vdW-DF2 it had the lowest surface energy, by only 1 to 3%, of 8 endings of 5 low-index faces that aren't polar, each in its smallest cell, at chemical potentials midway between those of the film's equilibria with its two neighbouring solids. In rev-vdW-DF2's tests of this slab with Cl, CO and an adatom, a finer k-mesh than the energies' moved an energy of adsorption by up to 0.04 eV (2.2%), a wider cell (where the site was the same) by 0.02 eV (1.0%), and more held layers by 0.08 eV (4.1%), where the percentages are of those energies' mean size.", "method": "Plane-wave PAW DFT in our DFT code. rev-vdW-DF2 made the structures and vibrations, from starts that learned potentials proposed, and r²SCAN+rVV10, optB88-vdW and RPBE are single points on those structures. optB88-vdW is close kin to rev-vdW-DF2, so their agreement shows little. RPBE has no dispersion, so it binds large fragments too weakly, to the slab and to each other. A star marks what is adsorbed. Energies are electronic, with no zero-point energy unless they say so. PET-MAD ran with D3 dispersion. The slab is Al32Ir32, with its lowest 32 atoms held, in a cell of 1.02 nm² by 25 Å, with a dipole correction. Its k-mesh is 2×2 shifted for structures and 3×3 for energies, which are extrapolated from a Gaussian smearing of 0.2 eV. Each energy had a search for lower electronic states. rev-vdW-DF2's also tested for a magnet, and the other methods have spin only where it found one. In a bond or a structure the slab's atoms are marked (s) and the layer's (l), and z is from the slab's highest atom under the layer alone. Atoms count as bonded within 1.22 times the sum of their covalent radii plus 0.1 Å, and hollows of different stacking aren't told apart. Wavenumbers are with the slab held still, so by the reduced mass the stretch of a bond to one of its atoms is too low, by up to about half where that atom is much the lighter. The layer is held still too, so the stretch of a heavy atom's bond to one of its light atoms can be several times too low. The layer's copies are spectators, and whatever the equation names is added to them. Every structure has that same count, which stay whole on the slab but are arranged anew, and its energy is taken against the layer alone, as its own search arranged it, which needn't be the lowest way. What is added can squeeze the spectators into the rest of a small cell, which can cost more than on a wide face at this coverage. Only a metal atom that is added, bare or in a complex, may bond to spectators, and not if one of its ligands is their like. Any other bond to one counts as another species, and so as another step. Whether such a layer would form, or last at a process's temperature, isn't tested here.", "the_layer_alone_in_rev-vdW-DF2": {"copies_by_their_bonds": {"Cl to 2 Al and 1 Ir": 8}}, "known_errors": ["Against 9 binding energies of H, O and small molecules on Ru, Rh and Ir, derived from measurements, the mean absolute error was 0.33 eV (29% of the mean size) in rev-vdW-DF2, 0.49 (43%) in r²SCAN+rVV10, 0.33 (29%) in optB88-vdW and 0.29 (25%) in RPBE. In rev-vdW-DF2, all of them were too strong. RPBE's error is mostly that of NH₃ and two alkanes, which it binds too weakly or not at all. In rev-vdW-DF2, 7 differences between them of over 0.2 eV (0.61 on average) were 25% off, and 100% had the right sign. So rev-vdW-DF2 missed our pass mark (0.2 eV and 25%, with differences under 50% off and 85% right in sign). Trends between faces are barely tested. No measured case had a halogen, a precursor or a large ligand, or was on Mo or a compound.", "In all 26 whole reactions that were checked against tabulated enthalpies (of metal halides, carbonyls and RuO₄), all four methods put the way from the gaseous precursor to the film too far uphill, by a mean 1.6 to 1.9 eV a molecule (47% to 57% of the mean size). Their spread doesn't show this error, and how it's shared among the steps is unknown.", "That check is of clean faces. Among spectators only two values were checked, water's binding among O on Ru and CO's barrier to burning among O on Rh (with 0.44 of a layer, against the measured 0.5), and the mean absolute error was 0.18 eV (20% of the mean size) in rev-vdW-DF2, 0.33 (37%) in r²SCAN+rVV10, 0.18 (21%) in optB88-vdW and 0.27 (30%) in RPBE. These are too few for a pass.", "A lower arrangement may exist. A fragment that is no step's reactant has seldom had such a start.", "Of 161 random states and tops on covered faces, a search twice as long from another seed found one lower by over 0.1 eV for 29 (18%), by 1.12 eV at most, and only a higher one for 25. It found one for 1 of the 2 that had none.", "In 14 random cases with no spin in the narrower cells, VASP's r²SCAN+rVV10 gave the saddles' heights over their two ends within 0.008 eV of this program's on average (1.0% of their mean size), and 0.04 eV at worst."], "search": "The learned potential PET-MAD relaxed 72 starts, and then 32 changes to the lowest. One more had DFT's state on the clean face, held while the spectators settled. Some were set aside, as it broke up (9 starts); a spectator rose out of contact with the slab (7 starts). Another learned potential relaxed the lowest again. DFT relaxed 4 of the proposed structures.", "reaction": "Al(solid) + CH4(g) → AlH(CH3)*", "its_energy_eV": {"covered": {"rev-vdW-DF2": -1.55, "r²SCAN+rVV10": -1.87, "optB88-vdW": -1.64, "RPBE": -0.92, "range": "0.95 eV, 64% of their mean size (0.32 eV without RPBE)", "signs": "agree"}, "clean": {"rev-vdW-DF2": -1.83, "r²SCAN+rVV10": -2.11, "optB88-vdW": -1.85, "RPBE": -1.44}}, "rise_from_the_clean_face_eV": {"rev-vdW-DF2": 0.28, "r²SCAN+rVV10": 0.24, "optB88-vdW": 0.21, "RPBE": 0.52, "range": "0.31 eV, 99% of their mean size (0.07 eV without RPBE)", "signs": "agree"}, "in_rev-vdW-DF2": {"bonded": "Al to 1 Ir; H to 1 Ir; Al to a spectator's Cl (×2)", "bonded_on_the_clean_face": "Al to 2 Al and 2 Ir; H to 1 Ir", "bonds_to_the_slab_Å": {"Al1–Ir(s)": [2.59], "H6–Ir(s)": [1.64]}, "own_bonds_Å": {"Al1–C2": 1.95, "C2–H3": 1.1, "C2–H4": 1.1, "C2–H5": 1.1, "Al1–H6": 1.91}, "bader_charge_e": 1.22, "bader_charges_e": {"Al1": 2.24, "C2": -0.7, "H3": 0.01, "H4": 0.01, "H5": 0.01, "H6": -0.35}, "work_function_eV": {"the_layer_alone": 5.58, "with_it": 5.47}, "wavenumbers_cm-1": "123 146 171 180 232 277 437 630 656 689 945 1178 1396 1399 1949 2934 3008 3036", "to_the_nearest_spectators_Å": ["Al1–Cl(l) 2.31", "Al1–Cl(l) 2.33", "H6–Cl(l) 2.44"], "structure_Å": "Al1 0.00 0.00 2.28; C2 -1.01 0.29 3.92; H3 -1.46 1.29 3.97; H4 -1.81 -0.46 4.05; H5 -0.32 0.18 4.78; H6 -1.38 0.36 1.02; Ir(s) -0.48 -0.13 -0.26; Cl(l) 0.73 -2.17 2.63; Cl(l) 1.15 2.02 2.18; Cl(l) -3.45 1.40 1.78"}, "notes_on_the_results": {"doubts": ["AlH(CH3)* on the clean face is 0.80 eV higher in rev-vdW-DF2 in the lowest pose found with no bond past the usual limit."]}, "run_times": ["a search for a fragment's layers with the learned potential PET-MAD (80 atoms): 2,032 s on 16 vCPUs (AMD EPYC).", "anneals by molecular dynamics, and relaxations with a learned potential, and not DFT (72 atoms): 93 s on one shared H100.", "relaxations with a learned potential, and not DFT, 2 runs (72 to 78 atoms): 1 to 2 s each on one shared H100.", "rev-vdW-DF2 relaxation of a slab in our DFT code, 8 runs (72 to 78 atoms): 51 to 235 s each on 16 vCPUs (AMD EPYC, Intel Xeon).", "rev-vdW-DF2 single point on a slab in our DFT code, with a search for lower electronic states, 5 runs (72 to 78 atoms): 19 to 428 s each on 16 vCPUs (AMD EPYC, Intel Xeon).", "a search for a fragment's poses with the learned potential PET-MAD (70 atoms): 98 s on 16 vCPUs (AMD EPYC).", "a search for a fragment's poses among spectators with the learned potential PET-MAD (78 atoms): 243 s on 16 vCPUs (AMD EPYC).", "a search for spectators' places around a held fragment with the learned potential PET-MAD (78 atoms): 86 s on 16 vCPUs (Intel Xeon).", "r²SCAN+rVV10 single point on a slab in our DFT code, with a search for lower electronic states, 2 runs (72 to 78 atoms): 102 to 133 s each on 16 vCPUs (AMD EPYC).", "optB88-vdW single point on a slab in our DFT code, with a search for lower electronic states, 2 runs (72 to 78 atoms): 43 to 116 s each on 16 vCPUs (AMD EPYC, Intel Xeon).", "RPBE single point on a slab in our DFT code, with a search for lower electronic states, 2 runs (72 to 78 atoms): 35 to 46 s each on 16 vCPUs (AMD EPYC, Intel Xeon).", "rev-vdW-DF2 force constants of an adsorbate by finite differences in our DFT code (78 atoms): 544 s on 16 vCPUs (Intel Xeon)."]}